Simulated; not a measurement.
{"formula": "YCu2InO4", "space_group": "P-3m1", "property": "electronic permittivity and Born charges", "method": {"name": "HSE06 perturbation theory, with the ions held, on the structure from r²SCAN", "program": "dft", "known_error": "In our tests of HSE06 on 19 crystals without moments, the electronic permittivity was typically 2% from the measured one, and at worst 35% too low."}, "notes": ["The indices and the reflectance, at normal incidence, hold well below the gap and above the vibrations, and the polarisability is by Clausius and Mossotti's relation. A single permittivity is a mean over directions, and the single index and the reflectance follow from the mean electronic permittivity. The principal indices are listed lowest first, and the birefringence is their spread.", "Tensors have x along a and y in the plane of a and b, and a Born tensor is that of the atom at its site's listed position, with a row for each direction of the field. An element's sites are numbered in the structure's order.", "The structure's stability wasn't tested in HSE06.", "The remaining notes are on the crystal's structure and ground state.", "r²SCAN binds monovalent Cu in oxides too weakly against divalent Cu and the metal, by about 0.1 eV for each Cu atom in our test against measurement. So it makes Cu₂O unstable against CuO and Cu, though the real one is stable.", "r²SCAN puts Cu's and Ag's filled d levels too high, so such a compound's gap is typically 0.8 to 1.5 eV too narrow, and can close."], "caution": "Some of these results are doubtful; see the notes after them.", "values": {"electronic_permittivity": 4.25, "refractive_index": 2.06, "principal_refractive_indices": [1.956, 2.111, 2.111], "birefringence": 0.154, "reflectance_below_the_gap": 0.12, "electronic_polarisability_Å3_per_formula_unit": 14.4, "electronic_permittivity_tensor": [[4.45, 0, 0], [0, 4.45, 0], [0, 0, 3.83]], "born_charges_e": [{"site": "Y", "mean": 3.8, "tensor": [[4.09, 0, 0], [0, 4.09, 0], [0, 0, 3.21]]}, {"site": "Cu", "mean": 0.57, "tensor": [[0.15, 0, 0], [0, 0.15, 0], [0, 0, 1.41]]}, {"site": "In", "mean": 3.33, "tensor": [[3.65, 0, 0], [0, 3.65, 0], [0, 0, 2.68]]}, {"site": "O1", "mean": -2.18, "tensor": [[-2.12, 0, 0], [0, -2.12, 0], [0, 0, -2.31]]}, {"site": "O2", "mean": -1.96, "tensor": [[-1.91, 0, 0], [0, -1.91, 0], [0, 0, -2.05]]}]}, "structure": {"cell": {"a": 3.428, "c": 11.42}, "sites": [["Y", "1a", 0, 0, 0], ["Cu", "2d", "1/3", "2/3", 0.2528], ["In", "1b", 0, 0, 0.5], ["O", "2d", "1/3", "2/3", 0.0942], ["O", "2d", "1/3", "2/3", 0.4124]], "relaxed_in": "r²SCAN", "starting_structure": "a calculated one from the Open Quantum Materials Database"}, "ground_state": {"method": "r²SCAN", "program": "dft", "energy_above_hull_meV_per_atom": 40, "magnetic_order": "none"}, "notes_on_the_results": {"notes": ["Where the gap without exact exchange is narrow or closed, as it is here, HSE06's electronic permittivity can be far off."]}, "run_times": {"this_property": ["HSE06 single point (8 atoms, 98 k-points): 11 s on 16 vCPUs (AMD EPYC).", "HSE06 DFPT permittivity and Born charges with their ground state (8 atoms, 98 k-points, further k-points of its own for the field's response): 39 s on 16 vCPUs (AMD EPYC).", "Together these used 13 vCPU-minutes."]}}